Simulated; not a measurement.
{"formula": "LaY4Se5", "space_group": "R-3m", "property": "relaxed structure and formation energy", "method": {"name": "r²SCAN", "program": "dft", "known_error": "On compounds other than oxides and halides in our tests, it missed measured formation enthalpies by 0.06 eV per atom and volumes by 1.6% on average. Its competing phases and elements may have used any of our builds. Put on one zero, their energies agreed within 0.13 meV per atom in nine of ten, but about one magnetic run in fifty ended in another state."}, "notes": ["A learned potential took the relaxation's first steps, and DFT finished it. No distortion of lower symmetry was looked for, except any that an order of spins or orbitals brings, so the crystal may be unstable against one.", "The hull is built from a list of measured and predicted phases of these elements, in the same method. Most of those were relaxed by a learned potential and then loosely by DFT, which in a few left the potential's cell as it was.", "In our tests the cohesive energies of 22 transition metals missed by 0.4 eV per atom on average, and a compound carries its elements' errors in proportion.", "The states at the Fermi level are averaged over about 0.1 eV.", "A label such as Y1 counts that element's sites, in the structure's order.", "Our list of phases has no other structure of this formula, so none was compared."], "values": {"formation_energy_eV_per_atom": -2.058, "energy_above_hull_meV_per_atom": 3, "cohesive_energy_eV_per_atom": 5.36, "band_gap_eV": 0.0, "states_at_fermi_level_per_eV_per_atom": 0.53, "unenhanced_sommerfeld_coefficient_mJ_per_K2_per_mol_of_atoms": 1.26, "density_g_per_cm3": 5.97, "volume_Å3_per_atom": 24.76, "magnetic_order": "none", "dimensions_of_bonding": 3, "is_polar": false, "nearest_neighbours_Å": {"Y–Se": 2.86, "La–Se": 3.04}, "neighbours": {"La": "6 Se at 3.04 Å [LaSe₆ octahedron, angles 85 to 95°]", "Y1": "6 Se (3 at 2.88 and 3 at 2.90 Å) [YSe₆ octahedron]", "Y2": "6 Se (3 at 2.86 and 3 at 2.90 Å) [YSe₆ octahedron]", "Se1": "6 Y at 2.88 Å", "Se2": "6 Y at 2.90 Å", "Se3": "3 Y at 2.86 Å and 3 La at 3.04 Å"}, "lowest_mixture_of_other_formulas": [{"formula": "LaY2Se3", "space_group": "P-3m1", "share_of_atoms": 0.6, "formation_energy_eV_per_atom": -2.096, "structure_is_from": "OQMD"}, {"formula": "YSe", "space_group": "P6_3/mmc", "share_of_atoms": 0.4, "formation_energy_eV_per_atom": -2.01, "structure_is_from": "OQMD"}], "energy_above_that_mixture_meV_per_atom": 3}, "structure": {"cell": {"a": 4.105, "c": 50.89}, "sites": [["La", "3a", 0, 0, 0], ["Y", "6c", 0, 0, 0.1987], ["Y", "6c", 0, 0, 0.4023], ["Se", "3b", 0, 0, 0.5], ["Se", "6c", 0, 0, 0.1019], ["Se", "6c", 0, 0, 0.2958]], "relaxed_in": "r²SCAN", "before_relaxation": {"source": "a guess, made by putting other elements into another crystal's structure, and relaxing or resizing it with learned potentials", "space_group": "R-3m", "cell": {"a": 4.112, "c": 50.759}, "sites": [["La", "3a", 0, 0, 0], ["Y", "6c", 0, 0, 0.1989], ["Y", "6c", 0, 0, 0.4021], ["Se", "3b", 0, 0, 0.5], ["Se", "6c", 0, 0, 0.1015], ["Se", "6c", 0, 0, 0.2959]]}}, "notes_on_the_results": {"notes": ["Through its 6 Se, La shares edges with 6 La and 6 Y, and corners with 6 Y. Through its 6 Se, Y1 shares edges with 12 Y, and corners with 6 Y (Y–Se–Y 180°). Through its 6 Se, Y2 shares edges with 3 La and 9 Y, and corners with 3 La and 3 Y (Y–Se–Y 180°).", "The formation energy is relative to double hcp La, hcp Y (ferromagnetic in r²SCAN, unlike the real metal; the moments lower that metal by about 40 meV per Y atom) and trigonal Se.", "The YSe in the mixture lies 3 meV per atom below a measured form, which is in space group Fm-3m (COD 1538958).", "The relaxed crystal is itself among the listed phases, one built by analogy with a form of SmY₄Se₅.", "No lower state came from starting with parallel spins."]}, "run_times": {"relaxation_and_ground_state": ["The learned potential PET-MAD, first guess at the structure, which DFT may not use (10 atoms): 21 s on 4 vCPUs (Intel Xeon).", "r²SCAN single point, 5 runs (10 atoms): from 9 s to 26 s (both of those: 169 k-points, spin-polarised, light settings) on 4 vCPUs, summing to 92 s.", "r²SCAN relaxation, 2 runs (10 atoms): 11 s (196 k-points, 5 steps) and 17 s (361 k-points, 4 steps) on 16 vCPUs (Intel Xeon).", "r²SCAN single point with band energies (10 atoms, 200 k-points, bands at 111 k-points): 13 s on 16 vCPUs (Intel Xeon).", "Together these used 18 vCPU-minutes."]}}